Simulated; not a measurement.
{"step": "MoO2(acac)2* → MoO(acac)2* + O*", "covered_by": "acac*, 2 in the cell, or 1.1 a nm²", "abbreviations": {"acac": "acetylacetonate, C5H7O2"}, "face": "Mo(110)", "about": "Part of a network of reactions for the thermal atomic layer deposition of Mo on itself. The slab was cut from the crystal at rev-vdW-DF2's lattice (a = 3.149 Å), and is 6.7 Å thick, with its lowest 50% of atoms held. In rev-vdW-DF2's tests of this slab with Cl, CO and an adatom, a finer k-mesh than the energies' moved an energy of adsorption by up to 0.03 eV (1.5%), a wider cell (where the site was the same) by 0.02 eV (0.8%), and more held layers by 0.02 eV (0.9%), where the percentages are of those energies' mean size. ", "method": "Plane-wave PAW DFT in our DFT code. rev-vdW-DF2 made the structures and vibrations, from starts that learned potentials proposed, and r²SCAN+rVV10, optB88-vdW and RPBE are single points on those structures. optB88-vdW is close kin to rev-vdW-DF2, so their agreement shows little. RPBE has no dispersion, so it binds large fragments too weakly, to the slab and to each other. A star marks what is adsorbed. Energies are electronic, with no zero-point energy unless they say so. PET-MAD ran with D3 dispersion. The slab is Mo100, with its lowest 50 atoms held, in a cell of 1.75 nm² by 27.5 Å, with a dipole correction. Its k-mesh is 2×2 shifted for structures and 3×3 for energies, which are extrapolated from a Gaussian smearing of 0.2 eV. Each energy had a search for lower electronic states. rev-vdW-DF2's also tested for a magnet, and the other methods have spin only where it found one. In a bond or a structure the slab's atoms are marked (s) and the layer's (l), and z is from the slab's highest atom under the layer alone. Atoms count as bonded within 1.22 times the sum of their covalent radii plus 0.1 Å, and hollows of different stacking aren't told apart. Wavenumbers are with the slab held still, so by the reduced mass the stretch of a bond to one of its atoms is too low, by up to about half where that atom is much the lighter. The layer is held still too, so the stretch of a heavy atom's bond to one of its light atoms can be several times too low. The layer's copies are spectators, and whatever the equation names is added to them. Every structure has that same count, which stay whole on the slab but are arranged anew, and its energy is taken against the layer alone, as its own search arranged it, which needn't be the lowest way. What is added can squeeze the spectators into the rest of a small cell, which can cost more than on a wide face at this coverage. Only a metal atom that is added, bare or in a complex, may bond to spectators, and not if one of its ligands is their like. Any other bond to one counts as another species, and so as another step. Whether such a layer would form, or last at a process's temperature, isn't tested here. Each reactant and product is at its lowest found, in a cell of its own with the whole layer. But MoO2(acac)2* was sought by landing the free molecule, so a lower form may lie behind a barrier. A path may pass through such a form, and the values still count from the given one.", "the_layer_alone_in_rev-vdW-DF2": {"copies_by_their_bonds": {"C to 1 Mo (×2); C to 2 Mo; O to 2 Mo (×2)": 2}}, "search": "The learned potential PET-MAD began 18 scans and 40 guesses with the bonds half made, tried tops in 64 further arrangements of the spectators, and refined the lowest. DFT tried 2 of its lowest paths, and a lower one may exist. Moves between sites, of the spectators too, are taken to be faster than the step.", "known_errors": ["Against 15 barriers of small molecules on Ru, Rh, Ir and NiAl, derived from measurements (three are those of functionals that match molecular beams, one of them RPBE), the mean absolute error was 0.41 eV (46% of the mean size) in rev-vdW-DF2, 0.50 (55%) in r²SCAN+rVV10, 0.35 (39%) in optB88-vdW and 0.16 (18%) in RPBE. On average rev-vdW-DF2 put the 7 from the gas 0.56 eV (77%) too low, the 5 splittings on the surface 0.29 eV (31%) too low and the 3 recombinations 0.28 eV (22%) too high. In rev-vdW-DF2, 29 differences between them of over 0.2 eV (0.87 on average) were 58% off, and 86% had the right sign. So rev-vdW-DF2 missed our pass mark (0.2 eV and 25%, with differences under 50% off and 85% right in sign). RPBE met it. Trends between faces are barely tested. No measured case had a halogen, a precursor or a large ligand, or was on Mo or a silicide.", "In all 26 whole reactions that were checked against tabulated enthalpies (of metal halides, carbonyls and RuO₄), all four methods put the way from the gaseous precursor to the film too far uphill, by a mean 1.6 to 1.9 eV a molecule (47% to 57% of the mean size). Their spread doesn't show this error, and how it's shared among the steps is unknown.", "That check is of clean faces. Among spectators only two values were checked, water's binding among O on Ru and CO's barrier to burning among O on Rh (with 0.44 of a layer, against the measured 0.5), and the mean absolute error was 0.18 eV (20% of the mean size) in rev-vdW-DF2, 0.33 (37%) in r²SCAN+rVV10, 0.18 (21%) in optB88-vdW and 0.27 (30%) in RPBE. These are too few for a pass.", "A lower arrangement may exist. A fragment that is no step's reactant has seldom had such a start.", "Of 161 random states and tops on covered faces, a search twice as long from another seed found one lower by over 0.1 eV for 29 (18%), by 1.12 eV at most, and only a higher one for 25. It found one for 1 of the 2 that had none.", "In 14 random cases with no spin in the narrower cells, VASP's r²SCAN+rVV10 gave the saddles' heights over their two ends within 0.008 eV of this program's on average (1.0% of their mean size), and 0.04 eV at worst."], "outcome": "The top is a saddle that was converged on DFT's forces, with a negative curvature along its mode. DFT relaxations from its two sides gave the structures before and after it. Those could stop at 0.05 eV/Å, so either may be a shelf and no true minimum.", "top_above_the_reactants_eV": {"covered": {"rev-vdW-DF2": 0.43, "r²SCAN+rVV10": 0.47, "optB88-vdW": 0.4, "RPBE": 0.42, "range": "0.07 eV, 16% of their mean size (0.07 eV without RPBE)"}}, "top_above_the_free_molecule_eV": {"covered": {"rev-vdW-DF2": -5.82, "r²SCAN+rVV10": -6.44, "optB88-vdW": -5.82, "RPBE": -1.87, "range": "4.57 eV, 92% of their mean size (0.62 eV without RPBE)", "signs": "agree"}, "clean": {"rev-vdW-DF2": -5.81, "r²SCAN+rVV10": -6.43, "optB88-vdW": -5.75, "RPBE": -2.28}}, "rise_of_the_top_from_the_clean_face_eV": {"rev-vdW-DF2": -0.01, "r²SCAN+rVV10": -0.01, "optB88-vdW": -0.07, "RPBE": 0.41, "range": "0.48 eV, 384% of their mean size (0.06 eV without RPBE)", "signs": "differ, but only by RPBE's"}, "entrance": "PET-MAD pressed the molecule through the layer onto the slab and lifted it off in several ways, and DFT relaxed only the highest point of the lowest one or two, with the height of its centre held and springs that keep its bonds from stretching far, which can raise it. A point whose layer then moved by over 0.8 Å is passed over, so the easiest way in may be lower. It lay 3.8 Å from the slab, and at -0.47 eV against the free molecule in rev-vdW-DF2. So no clear barrier over the gas was seen, but the potential may hide one further in. The layer moved by up to 0.6 Å in that relaxation, so a point further in may lie higher.", "rates": {"about": "By transition-state theory, at kT/h over the highest in free energy of the top and the two sides, with no tunnelling, diffusion or count of equivalent paths. Where two fragments meet, a constant is per site, and is to be multiplied by both coverages. The adsorbate's atoms vibrate harmonically on a rigid slab, with imaginary modes and those under 50 cm⁻¹ raised to that, which understates the entropy of what is loosely bound. They leave out the layer's own vibrations and the entropy of its arrangements. The products apart have no energy here, so no rise to them is counted.", "°C": [200, 300, 400], "forward": {"rev-vdW-DF2_zero_point_change_to_the_top_eV": -0.03, "rev-vdW-DF2_prefactor_over_the_top_at_300_°C_per_s": "4.3e+12", "log10_rate_constant_per_s": {"rev-vdW-DF2": [8.4, 9.2, 9.7], "r²SCAN+rVV10": [7.9, 8.7, 9.3], "optB88-vdW": [8.7, 9.4, 9.9], "RPBE": [8.5, 9.2, 9.7], "range": [0.8, 0.7, 0.6], "range_without_RPBE": [0.8, 0.7, 0.6]}}, "from_the_gas": {"about": "Of an ideal gas that is trapped at every collision, and then either leaves or takes this step, on 15 sites a nm². It assumes a free way to where the path begins, which may be a ready hole in the layer, so the real chance may be orders of magnitude lower.", "collisions_per_site_and_s_at_10_Pa": [4500.0, 4100.0, 3700.0], "log10_chance_per_collision_if_the_way_in_is_free": {"rev-vdW-DF2": [0.0, 0.0, 0.0], "r²SCAN+rVV10": [0.0, 0.0, 0.0], "optB88-vdW": [0.0, 0.0, 0.0], "RPBE": [0.0, 0.0, 0.0], "range": [0.0, 0.0, 0.0], "range_without_RPBE": [0.0, 0.0, 0.0]}}}, "in_rev-vdW-DF2": {"apart": {"MoO2(acac)2*": "Mo to 4 Mo; C to 1 Mo (×3); O to 3 Mo (×3); O to 2 Mo; O to 1 Mo"}, "along_the_path": {"before": {"eV_against_the_top_on_the_structures_mesh": -0.42, "parting_Mo1–O30_Å": 2.1, "bonded": "Mo to 4 Mo; C to 1 Mo (×3); O to 3 Mo (×3); O to 2 Mo; O to 1 Mo"}, "top": {"eV_against_the_top_on_the_structures_mesh": 0.0, "parting_Mo1–O30_Å": 2.19, "bonded": "Mo to 4 Mo; C to 1 Mo (×2); O to 2 Mo (×3); C to 2 Mo; O to 1 Mo; O to 3 Mo"}, "after": {"eV_against_the_top_on_the_structures_mesh": -0.09, "parting_Mo1–O30_Å": 2.99, "bonded": "Mo to 4 Mo; C to 1 Mo (×2); O to 2 Mo (×2); C to 2 Mo; O to 1 Mo; O to 3 Mo (×2)"}}, "at_the_top": {"bonds_to_the_slab_Å": {"Mo1–Mo(s)": [2.4, 2.76, 2.78, 3.11], "C6–Mo(s)": [2.27], "O7–Mo(s)": [2.1, 2.19], "C8–Mo(s)": [2.44, 2.6], "C10–Mo(s)": [2.24], "O15–Mo(s)": [2.15, 2.27], "O21–Mo(s)": [2.22], "O30–Mo(s)": [2.04, 2.1], "O31–Mo(s)": [2.12, 2.15, 2.16]}, "own_bonds_Å": {"C2–C6": 1.51, "C6–O7": 1.42, "C6–C8": 1.46, "C8–C10": 1.46, "C10–C11": 1.51, "Mo1–O15": 2.25, "C10–O15": 1.44, "C16–C20": 1.49, "Mo1–O21": 2.05, "C20–O21": 1.31, "C20–C22": 1.4, "C22–C24": 1.41, "C24–C25": 1.5, "Mo1–O29": 2.09, "C24–O29": 1.29, "Mo1–O30": 2.19, "Mo1–O31": 2.13}, "bader_charge_e": -3.27, "bader_charges_e": {"Mo1": 1.41, "C2": 0.03, "C6": 0.28, "O7": -1.07, "C8": -0.22, "C10": 0.23, "C11": 0.04, "O15": -1.11, "C16": -0.0, "C20": 0.65, "O21": -1.17, "C22": -0.04, "C24": 0.74, "C25": 0.02, "O29": -1.14, "O30": -1.07, "O31": -1.1}, "work_function_eV": {"the_layer_alone": 4.14, "with_it": 3.53}, "wavenumbers_cm-1": "24 46 62 85 100 102 104 135 144 153 154 159 171 186 195 214 222 228 237 252 254 273 274 292 306 337 355 382 396 415 422 432 435 460 462 478 490 505 531 571 625 640 654 726 778 788 847 904 923 936 979 994 1002 1004 1009 1011 1017 1029 1101 1175 1175 1204 1262 1333 1337 1340 1347 1349 1366 1390 1401 1403 1417 1419 1421 1421 1430 1462 1518 2848 2879 2884 2887 2943 2948 2982 3000 3016 3030 3031 3038 3047 3108", "to_the_nearest_spectators_Å": ["H3–O(l) 2.22", "O30–C(l) 3.02"], "structure_Å": "Mo1 0.00 0.00 1.79; C2 2.26 4.61 3.14; H3 1.49 5.35 2.95; H4 3.21 5.13 3.33; H5 1.99 4.03 4.04; C6 2.41 3.67 1.96; O7 1.17 3.12 1.55; C8 3.49 2.69 2.06; H9 4.35 3.05 2.62; C10 3.42 1.23 2.01; C11 4.18 0.45 3.06; H12 4.29 -0.60 2.74; H13 3.64 0.47 4.02; H14 5.19 0.87 3.21; O15 2.16 0.60 1.70; C16 -2.17 3.55 3.21; H17 -2.42 3.98 4.18; H18 -1.53 4.26 2.65; H19 -3.09 3.42 2.61; C20 -1.46 2.25 3.34; O21 -1.12 1.67 2.21; C22 -1.20 1.65 4.57; H23 -1.53 2.19 5.45; C24 -0.61 0.38 4.78; C25 -0.50 -0.18 6.17; H26 0.55 -0.40 6.39; H27 -0.90 0.51 6.93; H28 -1.05 -1.13 6.22; O29 -0.14 -0.38 3.85; O30 -1.74 -1.25 1.34; O31 0.86 -1.86 1.22; Mo(s) 2.38 -0.92 0.01; Mo(s) 1.37 1.61 -0.02; Mo(s) -0.45 -1.09 -0.30; Mo(s) -1.31 1.64 0.00; Mo(s) 3.28 4.16 -0.07; Mo(s) 0.45 4.17 -0.12; Mo(s) 4.26 1.66 -0.02; Mo(s) -3.18 -0.84 -0.06; Mo(s) 0.63 -3.50 -0.09; O(l) 1.11 7.02 1.52; C(l) -3.24 -3.16 3.14"}}, "doubts": ["Some of these results are doubtful; see the notes after them."], "notes_on_the_results": {"doubts": ["MoO2(acac)2* had the program's warning on its electronic state: density in vacuum.", "On a rigid slab the saddle has no imaginary mode, so its lowest one is left out of the rates."]}, "run_times": ["a search for a fragment's layers with the learned potential PET-MAD (212 atoms): 4,289 s on 16 vCPUs (AMD EPYC).", "anneals by molecular dynamics, and relaxations with a learned potential, and not DFT (128 atoms): 132 s on one shared H100.", "relaxations with a learned potential, and not DFT (128 atoms): 2 s on one shared H100.", "rev-vdW-DF2 relaxation of a slab in our DFT code, 5 runs (128 atoms): 343 to 825 s each on 16 vCPUs (AMD EPYC, Intel Xeon).", "a run of our DFT code that needed more memory, 2 runs (128 to 159 atoms): 240 to 358 s each on 16 vCPUs (AMD EPYC).", "rev-vdW-DF2 single point on a slab in our DFT code, with a search for lower electronic states, 2 runs (128 to 159 atoms): 346 to 351 s each on 32 vCPUs (AMD EPYC).", "a search for a fragment's poses with the learned potential PET-MAD (131 atoms): 2,301 s on 16 vCPUs (AMD EPYC).", "a search for a step's saddles with the learned potential PET-MAD, 2 runs (131 to 159 atoms): 2,456 to 2,551 s each on 16 vCPUs (AMD EPYC, Intel Xeon).", "a search for a fragment's poses among spectators with the learned potential PET-MAD (159 atoms): 2,742 s on 16 vCPUs (Intel Xeon).", "rev-vdW-DF2 search for a saddle and its ends in our DFT code, with the learned potential PET-MAD choosing the steps (159 atoms): 8,513 s on 16 vCPUs (Intel Xeon).", "r²SCAN+rVV10 single point on a slab in our DFT code, with a search for lower electronic states, 2 runs (128 to 159 atoms): 421 to 1,248 s each on 16 vCPUs (AMD EPYC, Intel Xeon).", "optB88-vdW single point on a slab in our DFT code, with a search for lower electronic states, 2 runs (128 to 159 atoms): 195 to 466 s each on 16 vCPUs (AMD EPYC, Intel Xeon).", "RPBE single point on a slab in our DFT code, with a search for lower electronic states, 2 runs (128 to 159 atoms): 145 to 155 s each on 16 vCPUs (AMD EPYC).", "rev-vdW-DF2 single point on a slab in our DFT code, with a search for lower electronic states (128 atoms): 111 s on 16 vCPUs (AMD EPYC).", "rev-vdW-DF2 force constants of an adsorbate by finite differences in our DFT code, 6 runs (159 atoms): 1,706 to 4,641 s each on 16 vCPUs (AMD EPYC, Intel Xeon)."]}